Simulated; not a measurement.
{"property": "core-level binding energies and their shifts (XPS)", "surface": "hydroxylated hexagonal La₂O₃(0001), with 10.0 OH per nm²", "species": "What this step leaves on the surface.", "step": "Later ligand exchange, on hydroxylated hexagonal La₂O₃(0001), with 10.0 OH per nm²: first AlMe₃ monomer binds at O–H and loses Me as CH₄; and in this step the grafted group loses Me as CH₄ to another O–H", "equation": "O–H* + O–AlMe₂* → (O)₂AlMe* + CH₄", "notation": "A star marks what is bound to the surface. The atoms before a grafted atom count the surface's hydrogens that its ligands have taken, and it may be bonded to more. Me is methyl.", "molecules": ["AlMe₃, trimethylaluminium (TMA)", "CH₄, methane"], "structure_from": "r²SCAN+rVV10 in our DFT code relaxed it, after a search with a learned potential. In that functional the step's energy is -0.42 eV, where a negative one is downhill. That doesn't show that the step occurs, and the product may have lower forms.", "series": ["Core levels after a step on several surfaces: first AlMe₃ monomer binds at X–H and loses Me as CH₄; and in this step the grafted group loses Me as CH₄ to another X–H, changing the surface", "Core levels after a step on hydroxylated hexagonal La₂O₃(0001), with 10.0 OH per nm²: first AlL₃ binds at O–H and loses L as HL; and in this step the grafted group loses L as HL to another O–H, changing the ligand L", "Core levels after a step on hydroxylated hexagonal La₂O₃(0001), with 10.0 OH per nm²: first a precursor of Al binds at O–H and loses Me as CH₄; and in this step the grafted group loses Me as CH₄ to another O–H, changing the rest of the precursor", "Core levels after a step on hydroxylated hexagonal La₂O₃(0001), with 10.0 OH per nm²: AlMe₃ monomer loses one Me after another, the first as it arrives from the gas, changing the number of ligands already lost"], "slab": "The slab was cut from the bulk crystal, with 2 layers of five planes, of which the lowest is held. Water was split on it, at places that were sought with the learned potential PET-MAD and ranked in r²SCAN+rVV10. Its top layer is an oxyhydroxide, with one OH in twelve buried. Its back is bare and relaxed. Here its cell has 60 O, 36 La, 13 H, Al and C in all, on 1.20 nm², which makes 0.83 of the added species per nm². The ending has many forms. This is the lowest that a search found in this cell, and an adsorbate may bring about a lower one. The clean face is metastable, as a rearranged form of a slab of 108 atoms lies about 0.2 eV lower in r²SCAN+rVV10.", "definition": "A binding energy is the energy that takes one electron out of that atom's core shell, with the other electrons relaxed and the nuclei held, as in the main line of an X-ray photoelectron spectrum (XPS). It counts from the clean face's vacuum level, with the substrate's own lines held where they are on the clean face, as spectra are aligned in practice. A measured spectrum counts from the sample's Fermi level, and so lies several eV lower, so it's the distances between the lines here, the substrate's included, that compare with one. A shift is this line less the other, so that a positive one is a higher binding energy. Its initial-state part is the change in the depth of the shell's Kohn–Sham level without a hole, and its final-state part is the rest, which is negative where the hole is better screened. Satellites, multiplets and vibrations are left out.", "method": "Plane-wave PAW DFT in VASP 6.6.1, in r²SCAN, HSE06 and PBEsol, all on that one structure, with a cutoff of 450 eV, real-space projectors, Gaussian smearing of 0.05 eV, the Γ point, and the Coulomb kernel cut off across the vacuum. The PAW files are O, La, H, Al_GW and C. Each energy is the difference of two self-consistent total energies, with and without the hole (ΔSCF). The hole is spherical and has no spin, and the rest of the core is frozen. The runs have no spin. The electron leaves the slab. Our own classical correction turns the thin slab, with a hole in every cell, into a thick solid with one hole. It treats the hole as a charge in a layered dielectric (after Komsa and Pasquarello, Phys. Rev. Lett. 110, 095505, 2013), whose permittivity is the slab's own answer to a field in r²SCAN. With a hole the bands' fillings are held, with few or no empty bands, so VASP's warnings of too few bands and of their order are expected. The energy is minimised until a step gains under 3 meV, or for at most 16 steps (twice, if those still gain over 30), in PBEsol from the ground state's orbitals, and then in each other functional from the last one's. That aims at the state which grows out of the ground state, though where the hole pulls an empty level down, electrons can drift into it. Charges are Bader's, from critic2, and count the hole's own. They're only a rough guide to a shift, since a hole makes its atom's basin swell, and the border between two atoms of one element moves easily. So a species' gain of Bader electrons overstates what the hole draws from the slab, most of all where its atom is bonded to the surface. A bond here is a distance within about 0.4 Å of the sum of two covalent radii. For H that is 0.3 Å, so a line's fragment may be named without an H that bridges to the surface.", "scale": "The calculation gives only differences, so each functional is made to match one measured line of each element, which no shift depends on: Al 2p3/2 at 72.7 eV from the Fermi level in aluminium (as given by Preobrajenski et al., 2021), with HSE06 made to match r²SCAN on AlCl3 gas instead; C 1s at 290.84 eV in CH4 gas (as given by Wang and Chong, 2025); O 1s at 539.9 eV in H2O gas (as given by Ozaki et al., 2016). ", "known_errors": "Our lab check was on OH, water and small molecules on oxides, half of them on TiO₂. r²SCAN missed 14 measured shifts between two lines of one element in one sample by 0.30 eV on average, or 11% of their mean size (HSE06 by 0.31 eV and PBEsol by 0.29 eV), and by 1.1 at most, and had the right sign in 14 of the 14 of 0.2 eV or more. It missed 4 distances between lines of unlike elements by 0.34 eV on average, or 0.16% (HSE06 by 0.26 eV and PBEsol by 0.53 eV), and by 0.5 at most. That met our own marks. It had no case like this one, with such a species on this sort of substrate, so these values' errors may be larger. The scale of Al is set in a metallic crystal, and carries over to other materials less well. On such scales r²SCAN's binding energies of gases were off from measurements by -0.1 to +0.1 eV for Sn, -1.2 to -0.3 eV for Ti, -1.1 to -0.3 eV for Cr, +0.3 to +0.4 eV for Fe and +0.2 to +0.9 eV for Co (at most 0.3%), and no other element was tested. A distance between such a line and another element's has that error too, and shifts between like compounds should be surer. On the molecules by which we chose the PAW files, r²SCAN's shifts differed on average from those of all-electron PySCF, whose whole core relaxes, by 0.15 eV for Al (6%; 6 molecules; 0.09 eV in the final-state part alone), 0.05 eV for C (1%; 10 molecules; 0.03 eV in the final-state part alone) and 0.03 eV for O (2%; 8 molecules; 0.05 eV in the final-state part alone). In tests on a few insulators and semiconductors, a line moved by 0.03 eV on average and 0.16 at most with the holes twice as far apart, at the same coverage (21 holes, in PBEsol); by 0.03 eV on average and 0.10 at most with a thicker slab (9 holes, in PBEsol); by 0.01 eV on average and 0.08 at most with a finer k-mesh (15 holes, in PBEsol); by 0.03 eV on average and 0.13 at most with a cutoff of 600 eV and exact projectors (9 holes, in r²SCAN). Between our thin slabs of one compound, the distance of the substrate's own lines from each other varies by up to about 0.4 eV (0.7 in SrTiO₃). No shift of a surface species from a free molecule was checked against measurements, and such a one also has the error of the face's vacuum level. The lines are for this coverage, and include the field of the species in the other cells. In three PBEsol tests outside metals, a quarter of the coverage moved a line by 0.14 to 0.37 eV, or 14 to 27% of the species' change to the vacuum level. A line also depends on its structure: bonds 0.02 Å shorter moved one molecule's Hf 4f by 0.22 eV.", "doubts_on_the_structure": ["Each line's atom is described by its bonds in the structure that was used."], "not_calculated": "La's line, which charge transfer splits in two.", "substrate": {"about": "Its own lines are of a hole on one atom near the clean slab's middle, which is only 6 Å under its outermost atoms, moved by their initial-state shifts to the mean of that element's atoms there.", "doubt": "The energy of the hole in O was slow to settle, so such a line, and the shifts from it, are less sure.", "binding_energy_eV": {"O 1s": {"r²SCAN": 532.08, "HSE06": 532.0, "PBEsol": 532.34}}, "standard_deviation_of_those_atoms'_levels_in_r²SCAN_eV": {"O": 0.11}, "electronic_permittivity_in_the_slab's_middle_in_r²SCAN": 4.2, "change_of_the_vacuum_level_from_the_clean_face's_in_r²SCAN_eV": 0.57}, "lines": [{"line": "Al 2p3/2", "atom": "Al1", "which_is": "Al in CH3Al, bonded to C, and to 3 O of the surface", "atoms_like_it_with_itself": 1, "bond_lengths_ang": {"C": [1.96], "surface O": [1.76, 1.79, 1.84]}, "height_over_the_clean_face's_outermost_heavy_atom_ang": 0.6, "doubt": "Its energy was slow to settle, as La₂O₃'s is without a hole too, and so is a little less sure.", "binding_energy_eV": {"r²SCAN": 76.25, "HSE06": 76.18, "PBEsol": 76.15}, "shifts": [{"from": "free AlMe3's Al bonded to 3 C", "eV": {"r²SCAN": -3.09, "HSE06": -3.12, "PBEsol": -3.17}, "initial-state_part_in_r²SCAN_eV": -1.82, "final-state_part_in_r²SCAN_eV": -1.27}], "in_r²SCAN": {"bader_charge_without_and_with_the_hole_e": [2.41, 2.72], "species'_gain_of_bader_electrons_with_the_hole": 0.41, "correction_for_the_hole's_images_already_included_eV": 3.15}}, {"line": "C 1s", "atom": "C2", "which_is": "C in CH3Al, bonded to 3 H and Al", "atoms_like_it_with_itself": 1, "bond_lengths_ang": {"H": [1.09, 1.1, 1.1], "Al": [1.96]}, "height_over_the_clean_face's_outermost_heavy_atom_ang": 2.5, "doubt": "Its energy was slow to settle, as La₂O₃'s is without a hole too, and so is a little less sure.", "binding_energy_eV": {"r²SCAN": 287.27, "HSE06": 287.32, "PBEsol": 287.35}, "shifts": [{"from": "free AlMe3's C bonded to 3 H and Al", "eV": {"r²SCAN": -2.18, "HSE06": -2.16, "PBEsol": -2.2}, "initial-state_part_in_r²SCAN_eV": -1.31, "final-state_part_in_r²SCAN_eV": -0.87}], "in_r²SCAN": {"bader_charge_without_and_with_the_hole_e": [-0.7, -1.33], "species'_gain_of_bader_electrons_with_the_hole": 0.12, "correction_for_the_hole's_images_already_included_eV": 3.51}}, {"line": "O 1s", "atom": "O3", "which_is": "surface O bonded to H and La, and to Al of the species", "atoms_like_it_with_itself": 1, "bond_lengths_ang": {"H": [0.96], "La": [2.53], "species Al": [1.84]}, "height_over_the_clean_face's_outermost_heavy_atom_ang": 0.2, "doubt": "Its energy was slow to settle, as La₂O₃'s is without a hole too, and so is a little less sure.", "binding_energy_eV": {"r²SCAN": 535.39, "HSE06": 535.33, "PBEsol": 535.35}, "shifts": [{"from": "the substrate's own line", "eV": {"r²SCAN": 3.31, "HSE06": 3.33, "PBEsol": 3.01}, "initial-state_part_in_r²SCAN_eV": 1.59, "final-state_part_in_r²SCAN_eV": 1.72}], "in_r²SCAN": {"bader_charge_without_and_with_the_hole_e": [-1.46, -0.87], "correction_for_the_hole's_images_already_included_eV": 3.08}}, {"line": "O 1s", "atom": "O4", "which_is": "surface O bonded to 2 La, and to Al of the species", "atoms_like_it_with_itself": 1, "bond_lengths_ang": {"La": [2.39, 2.47], "species Al": [1.76]}, "hydrogen_bonds": ["accepted from O, 2.17 Å from the H"], "height_over_the_clean_face's_outermost_heavy_atom_ang": -0.4, "doubt": "Its energy was slow to settle, as La₂O₃'s is without a hole too, and so is a little less sure.", "binding_energy_eV": {"r²SCAN": 532.59, "HSE06": 532.51, "PBEsol": 532.77}, "shifts": [{"from": "the substrate's own line", "eV": {"r²SCAN": 0.51, "HSE06": 0.51, "PBEsol": 0.43}, "initial-state_part_in_r²SCAN_eV": -0.07, "final-state_part_in_r²SCAN_eV": 0.58}], "in_r²SCAN": {"bader_charge_without_and_with_the_hole_e": [-1.51, -0.89], "correction_for_the_hole's_images_already_included_eV": 2.97}}, {"line": "O 1s", "atom": "O5", "which_is": "surface O bonded to 3 La, and to Al of the species", "atoms_like_it_with_itself": 1, "bond_lengths_ang": {"La": [2.45, 2.54, 2.7], "species Al": [1.79]}, "height_over_the_clean_face's_outermost_heavy_atom_ang": -0.4, "doubt": "Its energy was slow to settle, as La₂O₃'s is without a hole too, and so is a little less sure.", "binding_energy_eV": {"r²SCAN": 532.67, "HSE06": 532.61, "PBEsol": 532.83}, "shifts": [{"from": "the substrate's own line", "eV": {"r²SCAN": 0.59, "HSE06": 0.6, "PBEsol": 0.49}, "initial-state_part_in_r²SCAN_eV": 0.03, "final-state_part_in_r²SCAN_eV": 0.56}], "in_r²SCAN": {"bader_charge_without_and_with_the_hole_e": [-1.53, -0.9], "correction_for_the_hole's_images_already_included_eV": 2.97}}, {"line": "O 1s", "atom": "O6", "which_is": "surface O bonded to 5 La", "atoms_like_it_with_itself": 1, "bond_lengths_ang": {"La": [2.42, 2.51, 2.67, 2.75, 2.95]}, "height_over_the_clean_face's_outermost_heavy_atom_ang": -3.4, "doubt": "Its energy was slow to settle, as La₂O₃'s is without a hole too, and so is a little less sure.", "binding_energy_eV": {"r²SCAN": 531.63, "HSE06": 531.53, "PBEsol": 531.89}, "shifts": [{"from": "the substrate's own line", "eV": {"r²SCAN": -0.45, "HSE06": -0.47, "PBEsol": -0.45}, "initial-state_part_in_r²SCAN_eV": -0.29, "final-state_part_in_r²SCAN_eV": -0.16}], "in_r²SCAN": {"bader_charge_without_and_with_the_hole_e": [-1.39, -0.85], "correction_for_the_hole's_images_already_included_eV": 2.76}}], "agreement_of_the_functionals": {"shifts_whose_sign_they_agree_on": 6, "shifts_whose_sign_they_disagree_on": 0, "their_mean_span": "0.11 eV, or 7% of the shifts' mean size"}, "clean_face's_top_atoms'_binding_energies_in_r²SCAN_eV": ["O bonded to H and 2 La, 0.0 Å deep: 534.17", "O bonded to H and 3 La, 0.3 Å deep: 534.66", "O bonded to 4 La, 2.4 Å deep: 532.16", "O bonded to 6 La, 3.3 Å deep: 531.82", "O bonded to 5 La, 3.2 Å deep: 531.90"], "structure": {"about": "In Å, with z along the outward normal. The atoms with lines are numbered, and the rest of the species and the slab's nearest atoms follow.", "cell_ang": [[11.786, 0.0, 0.0], [-5.893, 10.207, 0.0], [0.0, 0.0, 25.0]], "atoms": ["Al1 0.00 0.00 0.00", "C2 0.34 -0.19 1.92", "O3 -1.61 0.80 -0.37", "O4 1.03 1.03 -1.00", "O5 -0.04 -1.48 -1.00", "O6 1.85 1.34 -3.94", "H -0.40 -0.83 2.42", "H 0.34 0.77 2.45", "H 1.32 -0.65 2.12", "H -2.39 0.79 0.20", "H 3.18 1.05 -0.73", "La 0.21 2.84 -2.33", "La 0.11 0.55 -5.44", "La -0.11 -3.63 -2.16", "La 2.08 -0.67 -2.45", "La -1.89 -0.57 -2.49", "La 3.96 0.62 -5.41", "H -1.94 3.65 -0.41", "O 2.20 4.02 -2.84", "O 3.92 0.95 -1.34", "La 2.00 3.94 -5.34", "O 2.08 -0.57 -6.19", "O 0.17 -1.44 -3.97", "H -3.78 -1.36 0.00", "O 0.14 2.84 -6.14", "O -2.10 3.80 -1.34", "O -4.82 1.26 -0.65", "O -2.24 -2.71 -3.07", "O 3.95 -1.16 -3.85", "O 3.95 2.91 -6.06", "O 2.08 -3.32 -2.89", "O -3.89 -1.69 -0.90", "O -1.56 1.73 -3.66"]}, "run_times": ["the ground state of a slab in VASP, in PBEsol and then r²SCAN and then HSE06, with its answer to a field (111 atoms): 3,890 s on 16 vCPUs (Intel Xeon).", "a core hole of a slab in VASP, in PBEsol and then r²SCAN and then HSE06, 6 runs (111 atoms): 1,694 to 2,250 s each on 16 vCPUs (AMD EPYC, Intel Xeon)."]}